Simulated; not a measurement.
{"formula": "MgSbS2Cl", "space_group": "C2/m", "property": "band gap under pressure", "method": {"name": "r²SCAN+rVV10, from cells of slightly less and more volume with the shape and atoms relaxed, at 0 K", "program": "dft", "known_error": "In our tests of r²SCAN on nine mostly stiff crystals without moments, the gap's dE/d ln V was on average 1.0 eV from the measured one and its dE/dP 7 meV per GPa, though a soft crystal's error per GPa can be many times that."}, "notes": ["Its molecules, chains or layers are only weakly bound to one another, so the modulus, and any slope per GPa, is rough.", "The slopes leave out spin–orbit coupling, which can change them.", "The remaining notes are on the crystal's structure and ground state.", "The gap in r²SCAN+rVV10 is typically 20 to 30% too narrow, by our tests."], "caution": "The crystal's structure or ground state is in some doubt; see the notes after the results.", "structure": {"cell": {"a": 12.424, "b": 3.771, "c": 9.511, "beta": 89.71}, "sites": [["Mg", "2a", 0, 0, 0], ["Mg", "2c", 0, 0, 0.5], ["Sb", "4i", 0.2878, 0, 0.1959], ["S", "4i", 0.0756, 0, 0.7536], ["S", "4i", 0.3607, 0, 0.952], ["Cl", "4i", 0.3746, 0, 0.565]], "relaxed_in": "r²SCAN+rVV10", "starting_structure": "a calculated one, made by putting other elements into a structure from the Materials Project or the Crystallography Open Database and relaxing it with the learned potential PET-OMat"}, "values": {"gap_slope_with_pressure_meV_per_GPa": 28.2, "gap_slope_with_log_volume_eV": -1.05, "least_direct_gap_slope_with_log_volume_eV": -1.52, "hydrostatic_bulk_modulus_GPa": 37.3}, "ground_state": {"method": "r²SCAN+rVV10", "program": "dft", "energy_above_hull_meV_per_atom": 7, "band_gap_eV": 2.3, "band_gap_with_spin_orbit_eV": 2.24, "magnetic_order": "none"}, "notes_on_the_results": {"notes": ["With 2% less and more volume (steps of 0.02 in ln V), and the shape and atoms relaxed, the pressure changes by +0.80 and −0.69 GPa, which is a bulk modulus of 37.3 GPa. Each 1% of volume changes a by 0.46%, b by 0.11% and c by 0.44%, and the angles too.", "The r²SCAN+rVV10 gap changes by +19 meV when squeezed and by −23 meV when stretched, so dE/d ln V is −1.05 eV and dE/dP is 28.2 meV per GPa.", "The least direct gap changes by +28 meV when squeezed and by −33 meV when stretched, so its dE/d ln V is −1.52 eV and its dE/dP is 40.8 meV per GPa.", "The remaining notes are on the crystal's structure and ground state.", "The crystal lies 7 meV per atom above another structure of this formula, one built by analogy with a form of CdSbS₂Cl, in space group Pnma."]}, "run_times": {"this_property": ["r²SCAN+rVV10 relaxation in a fixed cell, 7 runs (10 atoms, 160 k-points): from 6 s (1 step) to 51 s (5 steps) on 16 vCPUs, summing to 2.9 min.", "r²SCAN+rVV10 single point with band energies, 3 runs (10 atoms, 40 k-points, bands at 34 k-points): 9 to 14 s each on 4 vCPUs (Intel Xeon), summing to 32 s.", "Together these used 48 vCPU-minutes."]}}